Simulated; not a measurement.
{"formula": "Ca2IrAl3", "space_group": "R-3m", "property": "optical response and colour of a metal", "method": {"name": "r²SCAN", "program": "dft", "known_error": "In our tests on 21 metals, its reflectance near 633 nm missed the measured one by 4 percentage points in the median, but by 19 to 28 in copper, TiN and AuAl₂, and in an earlier test by 38 in VN."}, "notes": ["The spectrum is that of independent particles, without local fields or spin–orbit coupling. The free electrons' damping isn't calculated, but taken as 0.1 eV. The transitions between bands are smeared by 0.1 eV, and their lifetimes, which would smooth peaks and dips, are left out.", "A reflectance is a flat surface's at normal incidence, and the colour is that of its mirror reflection in daylight. They and ε are means over polarisations. The film is free-standing and has that mean ε, and the sunlight is AM1.5G. The sphere is far smaller than the wavelength, and a value for a range is a mean over photon energy. The dip is the lowest clear local minimum from 390 to 750 nm, and its place is only rough.", "The lowest plasmon is taken as the first energy at which ε₁ rises through zero with an ε₂ under 2, or under 5 if that zero is sharp. The strongest peak of energy loss can lie far higher. Over 8 eV ε₁ often grazes zero, so the plasmon can be many eV wide, and another zero could have counted. Its energy hasn't been tested against measurement."], "caution": "The crystal's structure or ground state is in some doubt; see the notes after the results.", "structure": {"cell": {"a": 5.502, "c": 13.283}, "sites": [["Ca", "6c", 0, 0, 0.3722], ["Ir", "3a", 0, 0, 0], ["Al", "9d", 0.5, 0, 0.5]], "relaxed_in": "r²SCAN", "starting_structure": "a calculated one from the Alexandria database"}, "values": {"unscreened_plasma_energy_of_free_electrons_eV": 4.64, "least_unscreened_plasma_energy_over_polarisations_eV": 4.35, "polarisation_of_plasmon_and_onset": "along c", "lowest_plasmon_eV": 14.63, "interband_onset_eV": null, "reflectance_percent": {"450 nm": 48, "550 nm": 55, "633 nm": 65, "650 nm": 64}, "permittivity_at_633_nm": {"ε1": -9.8, "ε2": 14}, "dip_in_reflectance": {"wavelength_nm": 410, "reflectance_percent": 44}, "interband_ε2": {"0.5 eV": 75, "0.75 eV": 39, "1 eV": 28, "1.25 eV": 30, "1.5 eV": 22, "2 eV": 13, "3 eV": 8.9, "5 eV": 6.1}, "plasmonic_quality_−ε1/ε2_at_633_nm": 0.71, "colour_CIELAB": {"L*": 80, "a*": 6, "b*": 8, "C*": 10}, "sunlight_absorbed_by_an_opaque_piece_percent": 36, "daylight_through_a_10_nm_film_percent": 38, "width_of_hyperbolic_range_eV": 0.0, "absorption_of_a_small_sphere_in_water_um2_per_um3": {"400 to 700 nm": 24, "700 to 1350 nm": 5.4}, "mean_interband_ε2_from_800_to_2500_nm": 35}, "ground_state": {"method": "r²SCAN", "program": "dft", "energy_above_hull_meV_per_atom": 94, "magnetic_order": "none"}, "notes_on_the_results": {"notes": ["The free electrons' plasma energy is 4.64 eV (4.3 across c and 5.2 along c). The plasmon is given for light polarised along c, where the crystal conducts best. That polarisation's ε₁ first rises through zero at 5.14 eV, but with an ε₂ of 5.3 that is too damped to count as a plasmon. The lowest zero that is sharp, or has little loss, is the plasmon at 14.63 eV.", "Up to 8 eV, the mean ε₂ of the transitions between bands has a local peak of 7.4 at 5.5 eV. For light polarised along c, the ε₂ of the transitions between bands is already over 1 at 0.3 eV, the lowest energy that is looked at, so no onset is given. A clear window, in which it stays under 1 just above the plasmon, is looked for only where the plasmon lies under 5 eV.", "At 633 nm, by axis, ε is −7.0 + 14i across c and −15 + 14i along c. Depending on the polarisation, it reflects 60% across c and 74% along c, a contrast of 14 points.", "The absorption of a small sphere of it in water has no strong, clear peak between 0.5 and 5 eV, but rises to 65 μm² per μm³ by 5 eV. The sphere's plasmon needs ε₁ near −3.5 and a small ε₂.", "From 4.63 eV to 5.13 eV, ε₁ is negative for one polarisation and positive for another, and that is the widest of several such stretches. But to count as hyperbolic it has to be larger in size than ε₂ in both, and no such range is 0.05 eV wide. Within that stretch it comes nearest at 4.76 eV, where ε is 0.45 + 5.6i across c and −0.39 + 5.6i along c.", "The remaining notes are on the crystal's structure and ground state.", "The crystal lies 94 meV per atom above another structure of this formula, one from OQMD in space group P6_3/mmc."]}, "run_times": {"this_property": ["r²SCAN single point with independent-particle optics (6 atoms, 8×8×8 k-mesh, 75 bands, k·p interpolation between the k-points): 69 s on 4 vCPUs (Intel Xeon)."]}}